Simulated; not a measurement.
{"formula": "InGeTaS5", "space_group": "P-1", "property": "band gap", "method": {"name": "HSE06, without phonons or spin–orbit coupling, but for the values that name the coupling", "program": "dft", "known_error": "In our tests on 27 semiconductors to which it gave under 1 eV, HSE06 missed the measured gap by 0.2 eV on average."}, "notes": ["The change that spin–orbit coupling makes to the gap is from HSE06 made self-consistent with it.", "Coordinates of k are in the reciprocal axes of the conventional cell."], "caution": "The crystal's structure or ground state is in some doubt; see the notes after the results.", "values": {"band_gap_eV": 0.78, "gap_type": "indirect", "valence_top_at": "zone-boundary point k = (0.5, 0.5, 0.5)", "conduction_bottom_at": "Γ", "least_direct_gap_eV": 0.98, "least_direct_gap_at": "Γ", "band_gap_with_spin_orbit_eV": 0.78, "least_direct_gap_with_spin_orbit_eV": 0.99}, "structure": {"cell": {"a": 6.913, "b": 6.981, "c": 8.851, "alpha": 79.92, "beta": 73.06, "gamma": 76.56}, "sites": [["In", "2i", -0.0186, 0.4563, 0.2108], ["Ge", "2i", 0.2065, 0.9798, 0.8817], ["Ta", "2i", 0.4765, 0.7614, 0.4977], ["S", "2i", 0.1146, 0.9399, 0.1496], ["S", "2i", 0.2485, 0.0635, 0.4978], ["S", "2i", 0.2588, 0.5596, 0.4692], ["S", "2i", 0.3797, 0.2238, 0.7979], ["S", "2i", 0.3863, 0.6973, 0.7942]], "relaxed_in": "r²SCAN", "starting_structure": "a calculated one from the Open Quantum Materials Database"}, "ground_state": {"method": "r²SCAN", "program": "dft", "energy_above_hull_meV_per_atom": 97, "band_gap_eV": 0.44, "band_gap_with_spin_orbit_eV": 0.45, "magnetic_order": "none"}, "notes_on_the_results": {"notes": ["The remaining notes are on the crystal's structure and ground state.", "The crystal's relaxation moved far from the starting structure."]}, "run_times": {"this_property": ["HSE06 single point with band energies (16 atoms, 48 k-points, bands at 5 k-points): 25 s on 32 vCPUs (AMD EPYC).", "HSE06 single point with band energies (16 atoms, 12 k-points, bands at 2 k-points): 16 s on 16 vCPUs (AMD EPYC).", "HSE06 single point (16 atoms, 48 k-points): 18 s on 32 vCPUs (AMD EPYC).", "HSE06+SOC single point with band energies (16 atoms, 12 k-points, bands at 2 k-points): 51 s on 32 vCPUs (AMD EPYC).", "Together these used 54 vCPU-minutes."]}}